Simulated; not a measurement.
{"formula": "CdSb", "space_group": "Pbca", "property": "the gap in a hybrid made for molecules, with unscreened exchange at long range", "method": {"name": "a long-range corrected hybrid, starting from the crystal as relaxed in r²SCAN+rVV10", "program": "dft", "settings": {"hybrid": "CAM-B3LYP"}, "run_in": "CAM-B3LYP", "as_run": ["The DFT code calculated the crystal as relaxed in r²SCAN+rVV10, with no atom moved, in CAM-B3LYP, which has 19% exact exchange at short range and 65% at long range, with parameters fitted to molecules."], "in_general": "CAM-B3LYP (Yanai et al., 2004) and LC-ωPBE (Vydrov and Scuseria, 2006) lack a crystal's screening. Spin–orbit coupling and zero-point motion are left out. Allowing for those, in our tests CAM-B3LYP's gaps were 1 to 3 eV too wide in semiconductors and main-group oxides, and LC-ωPBE's 4 to 5, reaching 5 and 7 with partly filled d shells. CAM-B3LYP was within about 1 eV in alkali halides and alkaline-earth fluorides. The DFT code gives the levels and the moments. Our own scripts find the band edges, taking levels between the k-mesh's points from a like hybrid of shorter range."}, "notes": ["The DFT code calculated the crystal as relaxed in r²SCAN+rVV10, with no atom moved, in CAM-B3LYP, which has 19% exact exchange at short range and 65% at long range, with parameters fitted to molecules."], "values": {"band_gap_by_CAM-B3LYP_in_eV": 2.65}, "structure": {"cell": {"a": 6.495, "b": 8.283, "c": 8.573}, "sites": [["Cd", "8c", 0.0457, 0.1207, 0.1334], ["Sb", "8c", 0.1398, 0.574, 0.8966]], "relaxed_in": "r²SCAN+rVV10", "starting_structure": "a measured one from the Crystallography Open Database"}, "notes_on_the_results": {"notes": ["Band gap (CAM-B3LYP): 2.65 eV, indirect, from a point near k = (0.43, 0, 0) to a point near k = (0.28, 0.23, 0.13). At their nearest, the two edges' k-points lie 0.25 Å⁻¹ apart. The least direct gap is 2.84 eV, at a point near k = (0.47, 0, 0). r²SCAN+rVV10's own gap is 0.33 eV, and its least direct gap is 0.59 eV. Here k is in the reciprocal axes of the conventional cell."]}, "run_times": {"this_calculation": ["CAM-B3LYP single point (16 atoms, 54 k-points): 1.8 min on 32 vCPUs (AMD EPYC).", "The DFT code, double-range-separated hybrid single point with band energies (16 atoms, 54 k-points, bands at 8 k-points): 2.9 min on 32 vCPUs (AMD EPYC).", "Together these used 2.5 vCPU-hours."]}}